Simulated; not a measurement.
{"material": "amorphous SiO₂/largely crystalline HfO₂ with an oxide layer of 75% Gd and 25% V", "family": "dipole layers between amorphous silica and largely crystalline hafnia", "design": {"dopant": "V", "codopant": "Gd", "share": 75}, "added_cations_1e14_per_cm2": {"Gd": 5.44, "V": 1.81}, "method": "Learned potentials made this structure. NEP89 quenched the two films, and PET-MAD relaxed them, and then, with every mass set to 25 u, melted the middle of the stack at 5000 K, held it at 3200 K for 4.5 ps, cooled it to 1400 K in 9 ps and then to 100 K, and relaxed it. r²SCAN in VASP at 420 eV (PAW, Γ point, dipole correction) then relaxed it for up to 12 steps, towards 0.12 eV/Å. Atoms tagged 0 stayed where the potentials put them, and those tagged 2 moved as one body. A threshold shift is the vacuum step of a blank, which is the same stack with a layer of HfO₂, less this stack's. The learned potential is poor for open 4f shells, so it melted Y in place of Gd, and only the DFT relaxation tells the two apart. There Gd is trivalent, with its 4f electrons held in the core, so their levels are left out of the gap. Our DFT code has no PAW file of Eu, Gd or Yb with 4f in the core, so VASP calculated these cells. The undoped ones are our DFT code's.", "check_against_measurements": "This method missed its check: for six elements, differences between mean shifts were 0.32 V off, where 0.25 was allowed and predicting no change gives 0.44. That supports a large change's direction, and not its size. The other quantities are unchecked. Measured with Gd alone, in other stacks: about −0.35 V from a cap of unknown dose, though +0.11 V without the gate's silicon overlayer (Caraveo-Frescas et al., Applied Physics Letters, 2012). No measured shift was compared for V.", "limits": "There is no silicon channel, gate metal or fixed charge, and the layer was put at the interface by hand. The potentials have no explicit long-range electrostatics. PET-MAD's energies favour large dipoles more than r²SCAN's do, so it probably exaggerates differences between layers. The slab's free faces can set its gap. The melt's height is fixed by an assumed volume for each oxide, which the added thickness mostly repeats.", "note": "This is one small glass. Its step scatters from glass to glass by 0.6 to 1.2 V, depending on the layer, so only the mean of many is a prediction. A state's shares are of its weight inside VASP's PAW spheres, and another division would give other shares.", "zero_of_the_shifts": "The blank only adds HfO₂ to HfO₂, which should shift nothing, yet its vacuum step lies 0.26 ± 0.05 V from that of the stack with no layer, for an unknown cause. So the zero of these shifts is unsure by about that much, and those from the blank were mostly more negative than the measured ones.", "threshold_shift_of_all_cells_V": {"mean": -0.349, "standard_error": 0.066, "cells": 128, "mean_from_the_stack_with_no_layer": -0.084}, "r2SCAN": {"vacuum_step_hafnia_less_silica_eV": -1.376, "slab_gap_eV": 1.949, "highest_filled_state_shares": {"Si": 0.0, "O": 0.93, "Hf": 0.01, "Gd": 0.04, "V": 0.01}, "lowest_empty_state_shares": {"Si": 0.0, "O": 0.15, "Hf": 0.04, "Gd": 0.0, "V": 0.81}, "threshold_shift_V": 0.135, "largest_force_left_eV_per_angstrom": 0.185, "dopants": {"Gd": {"effective_coordination_number": 4.79, "oxygen_bond_angstrom": 2.272, "share_of_its_oxygens_on_Si": 0.43, "share_of_its_oxygens_on_Hf": 0.6}, "V": {"effective_coordination_number": 4.47, "oxygen_bond_angstrom": 1.799, "share_of_its_oxygens_on_Si": 0.3, "share_of_its_oxygens_on_Hf": 0.7}}, "Si_O_Si_bridges": 41, "oxygens_on_one_Si": 14, "O_O_bonds": 0}, "structure_from_the_learned_potentials": {"cell_angstrom": [10.5, 10.5, 30.0], "elements": "Si Si O O O O Si Si O Si Si Si O O Si O O O O O Si Si Si O Si Si O O Si Si O Si O O O O O Si Si O O O O O O O O O O O Si O Si O O O Si O O O Si O O O O O O O O Si Si O O O O O Hf Hf Hf O O O Hf O O O O O Hf O Hf O Hf O O O O Hf O O Hf O Hf Hf Hf O O Hf Hf O Hf O O O O O Hf O O O O O Hf Hf Hf O Hf O Hf O O O O O O Hf O O O O O Hf O Hf O O O O O Gd O Gd V Gd Gd O V O O O O Gd Gd O O O", "tags": "1110111010001000001010101001111100010000111001100100101001011110011001011121111112121222212121211222122211121122221211122121211222111122222211211111111111111111111111", "positions_angstrom": [[1.634, 1.711, 11.395], [7.962, 1.132, 9.396], [2.001, 5.757, 9.868], [2.651, 1.291, 7.461], [9.968, 9.083, 14.427], [7.452, 9.222, 13.778], [8.51, 8.584, 14.911], [8.625, 1.405, 6.352], [7.067, 4.902, 15.046], [2.862, 2.906, 7.392], [1.826, 6.92, 8.745], [10.411, 3.842, 6.302], [5.104, 5.472, 13.36], [6.499, 3.457, 7.625], [7.624, 4.631, 7.669], [4.256, 3.054, 6.47], [7.015, 5.874, 6.845], [8.949, 10.359, 5.929], [5.088, 2.842, 13.112], [7.37, 8.236, 5.804], [9.207, 2.025, 11.958], [3.783, 0.12, 7.499], [2.658, 4.304, 10.195], [3.461, 9.398, 6.468], [5.657, 5.766, 14.846], [7.291, 8.768, 9.01], [8.755, 1.414, 7.995], [9.172, 5.553, 16.678], [1.683, 8.285, 12.291], [7.616, 3.865, 10.437], [8.257, 1.76, 13.193], [5.119, 4.27, 12.271], [2.096, 7.242, 5.599], [6.136, 8.044, 8.12], [7.091, 1.838, 5.866], [0.253, 8.536, 11.615], [9.135, 4.276, 7.215], [0.604, 6.722, 6.086], [6.324, 7.329, 6.656], [3.176, 3.6, 8.85], [4.95, 2.962, 16.128], [0.265, 1.687, 12.27], [7.104, 2.418, 9.871], [7.843, 4.937, 9.233], [9.776, 2.42, 5.72], [7.65, 8.239, 10.476], [1.55, 8.465, 9.218], [1.421, 3.504, 6.885], [3.222, 7.095, 7.921], [8.993, 3.478, 11.228], [3.409, 7.758, 6.443], [8.639, 8.682, 8.051], [8.669, 5.514, 15.128], [4.869, 7.239, 5.934], [2.927, 8.851, 11.326], [10.0, 7.893, 5.821], [8.78, 8.806, 6.402], [1.713, 0.512, 10.294], [7.026, 10.352, 9.258], [6.507, 4.392, 11.476], [3.635, 2.157, 13.676], [3.943, 0.887, 14.638], [9.682, 4.63, 14.259], [5.224, 0.85, 7.274], [3.758, 9.966, 8.96], [1.588, 3.25, 10.813], [3.862, 4.452, 11.274], [0.204, 5.249, 5.465], [0.657, 6.54, 7.703], [2.492, 9.595, 9.945], [5.748, 2.313, 6.753], [8.904, 0.839, 10.752], [0.412, 7.427, 18.717], [6.276, 2.408, 20.871], [7.846, 2.517, 24.529], [1.796, 9.379, 13.545], [5.109, 7.615, 20.341], [4.278, 7.43, 16.748], [2.316, 6.359, 19.542], [3.113, 8.183, 19.905], [0.797, 1.068, 18.772], [2.596, 6.022, 24.523], [0.525, 5.989, 17.16], [10.287, 2.52, 24.472], [8.058, 8.856, 16.415], [7.848, 6.016, 24.524], [2.589, 9.521, 24.527], [10.241, 7.773, 22.515], [8.992, 7.769, 24.102], [3.932, 5.759, 20.358], [6.405, 9.517, 23.002], [2.814, 3.401, 14.29], [8.993, 0.766, 24.104], [1.8, 4.672, 16.192], [7.518, 4.264, 22.712], [5.717, 9.576, 20.673], [2.569, 6.832, 17.598], [3.739, 0.768, 24.102], [4.992, 0.767, 22.517], [7.521, 0.765, 22.716], [10.02, 0.949, 20.281], [4.992, 7.766, 22.515], [3.74, 7.77, 24.099], [3.742, 4.269, 24.104], [7.557, 2.418, 18.591], [8.961, 5.816, 20.231], [0.747, 6.974, 15.438], [1.156, 6.022, 22.996], [4.521, 1.01, 16.808], [0.963, 6.079, 20.973], [6.406, 6.016, 23.001], [7.52, 7.768, 22.714], [4.992, 4.268, 22.519], [10.243, 0.768, 22.516], [9.036, 2.849, 19.95], [10.288, 6.021, 24.469], [5.326, 4.262, 20.328], [6.24, 0.635, 15.714], [1.011, 4.562, 18.829], [2.27, 7.773, 22.708], [2.271, 0.772, 22.711], [0.428, 9.557, 20.599], [6.405, 2.514, 23.002], [2.245, 2.526, 19.048], [1.153, 9.522, 22.997], [0.991, 2.558, 20.829], [4.923, 0.948, 20.33], [10.284, 9.522, 24.472], [1.156, 2.521, 22.999], [2.594, 2.521, 24.528], [3.382, 0.616, 18.955], [5.525, 7.623, 18.392], [3.497, 4.211, 18.17], [2.729, 2.188, 16.982], [5.03, 9.517, 24.47], [8.993, 4.266, 24.1], [5.036, 2.517, 24.476], [5.038, 6.021, 24.475], [7.841, 9.518, 24.535], [2.27, 4.27, 22.712], [6.28, 6.031, 20.933], [10.192, 4.376, 20.432], [10.242, 4.267, 22.514], [9.702, 7.645, 20.39], [8.443, 0.539, 19.161], [5.741, 7.352, 15.175], [4.482, 5.439, 15.949], [4.606, 9.481, 16.75], [2.935, 1.574, 12.33], [1.733, 9.535, 18.683], [1.872, 6.77, 12.797], [5.367, 9.514, 14.553], [1.384, 8.651, 15.091], [8.844, 9.234, 11.969], [7.141, 2.45, 14.971], [8.111, 8.43, 19.795], [3.403, 3.82, 16.525], [6.387, 4.016, 18.746], [3.779, 2.739, 20.332], [8.469, 6.984, 14.512], [8.163, 2.539, 16.796], [1.305, 5.118, 14.015], [7.133, 9.44, 18.208], [3.109, 8.1, 15.212], [5.888, 1.071, 18.46], [1.355, 9.585, 16.473]]}, "structure_after_r2SCAN": {"cell_angstrom": [10.5, 10.5, 30.0], "elements": "Si Si O O O O Si Si O Si Si Si O O Si O O O O O Si Si Si O Si Si O O Si Si O Si O O O O O Si Si O O O O O O O O O O O Si O Si O O O Si O O O Si O O O O O O O O Si Si O O O O O Hf Hf Hf O O O Hf O O O O O Hf O Hf O Hf O O O O Hf O O Hf O Hf Hf Hf O O Hf Hf O Hf O O O O O Hf O O O O O Hf Hf Hf O Hf O Hf O O O O O O Hf O O O O O Hf O Hf O O O O O Gd O Gd V Gd Gd O V O O O O Gd Gd O O O", "tags": "1110111010001000001010101001111100010000111001100100101001011110011001011121111112121222212121211222122211121122221211122121211222111122222211211111111111111111111111", "positions_angstrom": [[1.621, 1.719, 11.375], [7.956, 1.138, 9.388], [1.998, 5.761, 9.865], [2.651, 1.291, 7.461], [9.859, 8.957, 14.261], [7.328, 9.148, 13.784], [8.418, 8.482, 14.856], [8.625, 1.405, 6.352], [6.941, 4.84, 15.085], [2.862, 2.906, 7.392], [1.826, 6.92, 8.745], [10.411, 3.842, 6.302], [5.064, 5.505, 13.354], [6.499, 3.457, 7.625], [7.624, 4.631, 7.669], [4.256, 3.054, 6.47], [7.015, 5.874, 6.845], [8.949, 10.359, 5.929], [5.062, 2.867, 13.11], [7.37, 8.236, 5.804], [9.193, 2.004, 11.944], [3.783, 0.12, 7.499], [2.65, 4.31, 10.19], [3.461, 9.398, 6.468], [5.566, 5.747, 14.873], [7.291, 8.768, 9.01], [8.755, 1.414, 7.995], [9.083, 5.496, 16.655], [1.623, 8.263, 12.217], [7.603, 3.874, 10.444], [8.23, 1.628, 13.145], [5.103, 4.301, 12.272], [2.096, 7.242, 5.599], [6.136, 8.044, 8.12], [7.091, 1.838, 5.866], [0.218, 8.52, 11.502], [9.135, 4.276, 7.215], [0.604, 6.722, 6.086], [6.324, 7.329, 6.656], [3.176, 3.6, 8.85], [4.862, 2.91, 16.104], [0.257, 1.696, 12.261], [7.095, 2.423, 9.874], [7.843, 4.937, 9.233], [9.776, 2.42, 5.72], [7.618, 8.236, 10.48], [1.55, 8.476, 9.18], [1.421, 3.504, 6.885], [3.222, 7.095, 7.921], [8.967, 3.475, 11.254], [3.409, 7.758, 6.443], [8.639, 8.682, 8.051], [8.544, 5.425, 15.122], [4.869, 7.239, 5.934], [2.899, 8.831, 11.297], [10.0, 7.893, 5.821], [8.78, 8.806, 6.402], [1.708, 0.521, 10.278], [7.026, 10.352, 9.258], [6.493, 4.409, 11.477], [3.614, 2.168, 13.65], [3.893, 0.896, 14.609], [9.539, 4.522, 14.242], [5.224, 0.85, 7.274], [3.758, 9.966, 8.96], [1.57, 3.263, 10.805], [3.85, 4.454, 11.268], [0.204, 5.249, 5.465], [0.657, 6.54, 7.703], [2.477, 9.598, 9.924], [5.748, 2.313, 6.753], [8.937, 0.857, 10.703], [0.279, 7.455, 18.646], [6.091, 2.451, 20.787], [7.624, 2.565, 24.437], [1.714, 9.369, 13.471], [4.958, 7.666, 20.264], [4.135, 7.407, 16.727], [2.133, 6.494, 19.517], [2.977, 8.27, 19.836], [0.635, 1.129, 18.699], [2.374, 6.07, 24.431], [0.426, 5.953, 17.119], [10.065, 2.568, 24.38], [8.139, 8.784, 16.395], [7.626, 6.064, 24.432], [2.367, 9.569, 24.434], [10.019, 7.82, 22.423], [8.77, 7.817, 24.01], [3.763, 5.819, 20.223], [6.183, 9.565, 22.91], [2.778, 3.39, 14.295], [8.771, 0.814, 24.012], [1.661, 4.64, 16.145], [7.296, 4.311, 22.62], [5.555, 9.618, 20.64], [2.439, 6.792, 17.56], [3.517, 0.816, 24.01], [4.769, 0.815, 22.425], [7.298, 0.812, 22.624], [9.858, 0.992, 20.202], [4.77, 7.814, 22.423], [3.517, 7.818, 24.007], [3.52, 4.317, 24.011], [7.366, 2.457, 18.604], [8.813, 5.856, 20.111], [0.631, 6.915, 15.379], [0.934, 6.07, 22.904], [4.383, 0.977, 16.785], [0.766, 6.12, 20.903], [6.184, 6.064, 22.909], [7.297, 7.816, 22.622], [4.769, 4.315, 22.427], [10.021, 0.816, 22.424], [8.867, 2.88, 19.92], [10.066, 6.069, 24.377], [5.112, 4.304, 20.241], [6.153, 0.512, 15.76], [0.886, 4.59, 18.79], [2.047, 7.82, 22.616], [2.048, 0.819, 22.618], [0.257, 9.599, 20.528], [6.182, 2.562, 22.91], [2.093, 2.576, 18.998], [0.931, 9.569, 22.904], [0.823, 2.605, 20.754], [4.754, 0.977, 20.263], [10.061, 9.569, 24.379], [0.934, 2.568, 22.906], [2.372, 2.569, 24.436], [3.235, 0.662, 18.891], [5.382, 7.672, 18.333], [3.375, 4.142, 18.12], [2.583, 2.147, 16.907], [4.808, 9.565, 24.377], [8.77, 4.313, 24.007], [4.814, 2.565, 24.384], [4.816, 6.069, 24.383], [7.619, 9.565, 24.442], [2.048, 4.318, 22.62], [6.083, 6.062, 20.853], [10.023, 4.415, 20.349], [10.02, 4.314, 22.421], [9.533, 7.68, 20.298], [8.275, 0.58, 19.128], [5.674, 7.327, 15.252], [4.343, 5.411, 15.918], [4.382, 9.471, 16.71], [2.93, 1.595, 12.296], [1.567, 9.601, 18.561], [1.79, 6.765, 12.765], [5.209, 9.463, 14.474], [1.284, 8.579, 14.988], [8.814, 9.259, 11.985], [7.08, 2.35, 14.963], [7.956, 8.476, 19.713], [3.287, 3.759, 16.452], [6.196, 4.054, 18.685], [3.599, 2.751, 20.297], [8.338, 6.884, 14.478], [8.024, 2.53, 16.829], [1.183, 5.058, 13.946], [7.014, 9.478, 18.064], [3.018, 8.036, 15.139], [5.729, 1.096, 18.419], [1.195, 9.563, 16.341]]}, "run_times": ["melt and quench of 2 cells with the learned potential PET-MAD, 64 runs (166 atoms): 2,123 to 7,068 s each on 4 vCPUs (AMD EPYC, Intel Xeon).", "r²SCAN relaxation in VASP, 128 runs (166 atoms): 1,186 to 7,533 s each on 16 vCPUs (AMD EPYC, Intel Xeon).", "HSE06 single point in VASP, 4 runs (166 atoms): 1,596 to 2,105 s each on 16 vCPUs (AMD EPYC)."]}